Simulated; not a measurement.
{"formula": "Co4Ni15Al", "space_group": "P4/mmm", "property": "plasma frequency and Fermi velocity", "method": {"name": "r²SCAN", "program": "The DFT code and BoltzTraP2 26.3.1", "known_error": "In our tests on 28 metals, its plasma frequencies missed the measured ones by 13% in the median and were mostly too high, most of all in the magnets Fe and FeSn, at 1.7 and 2.6 times the measured."}, "notes": ["BoltzTraP2 interpolated the bands from 630 irreducible k-points. The sums over the Fermi surface are at 300 K, without spin–orbit coupling. The plasma frequency is Drude's, unscreened. All electrons are taken to have one mean free path λ, which isn't calculated. Correlations that make electrons heavier are left out.", "These are the figures of the magnetic order that is given, and can change much with that order.", "The remaining notes are on the crystal's structure and ground state.", "r²SCAN puts the magnetic metals Cr, Fe and Co too low in energy beside many of their compounds, so one that has been made can seem unstable, most of all where that element is among its competing phases.", "r²SCAN can give a metal moments that are too large, or that the real one lacks, and can choose the wrong order."], "structure": {"cell": {"a": 3.488, "c": 17.601}, "sites": [["Co", "2g", 0, 0, 0.2011], ["Co", "2g", 0, 0, 0.4012], ["Ni", "1c", 0.5, 0.5, 0], ["Ni", "2e", 0, 0.5, 0.5], ["Ni", "2h", 0.5, 0.5, 0.2012], ["Ni", "2h", 0.5, 0.5, 0.4], ["Ni", "4i", 0, 0.5, 0.1022], ["Ni", "4i", 0, 0.5, 0.3012], ["Al", "1a", 0, 0, 0]], "relaxed_in": "r²SCAN", "starting_structure": "a calculated one from the Alexandria database"}, "values": {"plasma_frequency_eV": 5.04, "rms_fermi_velocity_1e5_m_per_s": 3.34, "resistivity_times_mean_free_path_1e-16_ohm_m2": 9.33, "lowest_plasma_frequency_eV": 4.37, "highest_plasma_frequency_eV": 5.34, "resistivity_times_mean_free_path_along_best_axis_1e-16_ohm_m2": 7.88, "resistivity_times_mean_free_path_along_worst_axis_1e-16_ohm_m2": 14.8, "spin_polarisation_of_current_percent": 60}, "ground_state": {"method": "r²SCAN", "program": "dft", "energy_above_hull_meV_per_atom": 24, "magnetic_order": "ferromagnetic"}, "notes_on_the_results": {"notes": ["The plasma frequency is 5.34 eV in the ab plane and 4.37 along c, with a root mean square of 5.04.", "The resistivity times λ is 7.88 × 10⁻¹⁶ Ω m² in the ab plane and 14.8 along c, with a harmonic mean of 9.33.", "The mean plasma frequency is 4.50 eV for the majority spin and 2.26 eV for the minority spin, which add in squares. In these sums the two spins have 0.15 and 0.78 states per eV and atom, with root-mean-square velocities of 7.34 and 1.64 × 10⁵ m/s. With one relaxation time, the current's spin polarisation is 60%, in favour of the majority spin."]}, "run_times": {"this_property": ["r²SCAN single point with band energies, 14 runs (20 atoms, 1,024 k-points, spin-polarised): from 51 s (bands at 112 k-points) to 4.7 min (bands at 157 k-points) on 16 vCPUs, summing to 23 min.", "BoltzTraP2, band interpolation and Boltzmann transport, 4 runs (20 atoms): from 28 s (39 bands, 56 irreducible k-points) to 47 s (41 bands, 264 irreducible k-points) on 4 vCPUs, summing to 2.5 min.", "Together these used 6.3 vCPU-hours."]}}